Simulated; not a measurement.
{"formula": "Hf2Fe3Ge", "space_group": "P6_3/mmc", "property": "orbital make-up of the electronic states", "method": {"name": "r²SCAN, with Löwdin's projections of the states", "program": "our DFT code", "known_error": "In our tests on 61 crystals, our DFT code and VASP agreed within 0.05 eV on a centre and 1 point on a share nine times in ten, but another choice of orbitals often changes a share by 10 to 60% of itself, and typically moves a centre by 0.1 eV, or by 0.3 for an early metal's d and 0.7 for a metal's p."}, "notes": ["Our DFT code projects the states on free atoms' orbitals, made orthogonal by Löwdin's method, and our own script averages over energy, so counts and shares are approximate.", "A shell's centre is the mean energy of the middle 80% of its filled states, over all its element's atoms, and its marks are the means around their 10% and 90% points. Its count includes its share of the bonds, so a formally empty shell has one too.", "Energies are from the Fermi level, and states are counted down to −12 eV, or −17 for Hf 5d, Ge 4s and Ge 4p. A shell may have gaps between its marks, so its centre is a mean and needn't be a level. Weight in a distant band can pull a mark far out, and the centre too.", "Densities of states are of both spins, and are converged to about 5%, except beside narrow peaks and in dips. Those at the Fermi level are averaged over about 0.1 eV, so beside a steep edge they take in its tail.", "The rest of the states lies in shells that aren't named, such as most elements' outer s, or in no orbital, as between the atoms. Most metals' empty p shells aren't projected on, so their neighbours' counts and shares take in part of that weight.", "These states are calculated without spin–orbit coupling, which would split Hf 5d.", "The remaining notes are on the crystal's structure and ground state.", "r²SCAN puts the magnetic metals Cr, Fe and Co too low in energy beside many of their compounds, so one that has been made can seem unstable, most of all where that element is among its competing phases.", "r²SCAN can give a metal moments that are too large, or that the real one lacks, and can choose the wrong order."], "structure": {"cell": {"a": 4.972, "c": 8.184}, "sites": [["Hf", "4f", "1/3", "2/3", 0.0652], ["Fe", "6h", 0.8282, 0.6564, 0.25], ["Ge", "2a", 0, 0, 0]], "relaxed_in": "r²SCAN", "starting_structure": "a calculated one from the Open Quantum Materials Database"}, "values": {"filled_shells": {"Hf 5d": {"electrons_per_atom": 3.2, "centre_eV": -2.48, "lower_mark_eV": -5.6, "upper_mark_eV": -0.6}, "Fe 3d": {"electrons_per_atom": 6.8, "centre_eV": -2.44, "lower_mark_eV": -4.2, "upper_mark_eV": -0.9}, "Ge 4s": {"electrons_per_atom": 1.3, "centre_eV": -9.82, "lower_mark_eV": -10.8, "upper_mark_eV": -4.3}, "Ge 4p": {"electrons_per_atom": 3.2, "centre_eV": -4.02, "lower_mark_eV": -6.3, "upper_mark_eV": -1.2}}, "states_at_the_fermi_level_per_eV_per_atom": 0.36, "mean_states_per_eV_per_atom_in_ranges_from_the_fermi_level": {"−1.5 to 0 eV": 0.86, "−0.3 to 0 eV": 0.39, "0 to 0.3 eV": 0.39, "0 to 1.5 eV": 0.84}, "shares_at_the_fermi_level_percent": {"Fe 3d": 48, "Hf 5d": 34, "Ge 4p": 8, "Ge 4s": 1, "the rest": 10}, "states_at_the_fermi_level_per_eV_per_atom_of_its_element": {"Hf 5d": 0.37, "Fe 3d": 0.34, "Ge 4s": 0.012, "Ge 4p": 0.17}}, "ground_state": {"method": "r²SCAN", "program": "our DFT code", "energy_above_hull_meV_per_atom": 11, "magnetic_order": "ferromagnetic"}, "notes_on_the_results": {"notes": ["Within 1.5 eV of the Fermi level the density of states, per eV and atom and averaged over about 0.1 eV, is highest (1.53) at the lower end of that range. Within 1.5 eV of the Fermi level it is lowest (0.36) at −0.05 eV."]}, "run_times": {"this_property": ["Our DFT code, r²SCAN single point with density of states (12 atoms, 320 k-points, 1,800-point k-mesh for the density of states, spin-polarised): 41 s on 16 vCPUs (AMD EPYC)."]}}